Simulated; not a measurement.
{"formula": "HfS2", "space_group": "P-3m1", "property": "point defect", "of": {"defect": "Al on Hf's site"}, "method": {"name": "r²SCAN+rVV10 supercell at one k-point, searched from several starting structures in PBEsol, corrected for its size, and set against HSE06's band edges", "program": "VASP 6.6.1, with our DFT code for the band edges and the permittivity, and pydefect 0.10.1 for the correction", "known_error": "Twenty-four acceptors' levels were 0.26 eV from measured ones on average, and mostly too deep, and localised holes were up to 0.8 eV too deep; formation energies were 0.5 eV off for Schottky and Frenkel pairs, nearly all in halides, and a like calculation of neutral oxygen vacancies was 0.8 eV off."}, "notes": ["Charges from +1 to −1 were calculated, in a supercell of 54 atoms whose images lie 10.9 Å apart. There, at one mean-value k-point, away from Γ, VASP relaxed seven defect structures with PBEsol, and then, with r²SCAN+rVV10, the best at each charge that the defect held. A relaxation stops, often at its first step in the second functional, once it is predicted to gain under 4 meV more in the first or 8 meV in the second, and that gain is counted. One that runs out of steps may have up to 50 meV left. The size correction (after Kumagai and Oba) uses a static permittivity of 5 to 36 by axis.", "Only the nearest neighbours are listed, so longer bonds may be left out.", "The remaining notes are on the crystal's structure and ground state.", "A crystal with this formula and space group has been made, but this one began from another, predicted structure, and needn't have the same arrangement of atoms.", "The gap in r²SCAN+rVV10 is typically 20 to 30% too narrow, by our tests."], "caution": "The crystal's structure or ground state is in some doubt; see the notes after the results.", "structure": {"cell": {"a": 3.63, "c": 5.88}, "sites": [["Hf", "1a", 0, 0, 0], ["S", "2d", "1/3", "2/3", 0.2446]], "relaxed_in": "r²SCAN+rVV10", "starting_structure": "a guess, made by putting other elements into another crystal's structure, and relaxing or resizing it with learned potentials"}, "values": {"host_band_gap_eV": 1.86, "stable_charges": [0, -1], "further_charges_may_be_stable": true, "transition_levels": [{"charges": "0/-1", "above_valence_band_eV": 0.19, "below_conduction_band_eV": 1.67, "kind": "hole localised at the defect"}], "formation_energy_with_fermi_level_at_valence_band_top_eV": {"+1": 1.54, "0": 1.54, "-1": 1.72}, "formation_energy_with_fermi_level_in_mid_gap_eV": 0.79, "growth_for_these_energies": {"favours_the_defect": "most", "chemical_potentials_from_elements_at_0_K_eV": {"Al": -2.92, "Hf": -5.11}, "in_equilibrium_with": ["solid HfS₃ from the Materials Project", "solid Al₂S₃ from the Materials Project"]}, "unpaired_electrons": {"0": 1, "-1": 0}, "capture_of_a_carrier": {"charge_before": 0, "captures": "electron", "zero_phonon_line_eV": 1.67, "relaxation_energy_eV": 0.64, "mean_phonon_energy_meV": 28, "huang_rhys_factor": 23.2, "classical_barrier_to_nonradiative_capture_eV": 0.41, "emission_peak_if_radiative_eV": 1.03, "emission_width_at_300_K_eV": 0.45}}, "ground_state": {"method": "r²SCAN+rVV10", "program": "our DFT code", "energy_above_hull_meV_per_atom": 0, "magnetic_order": "none"}, "notes_on_the_results": {"notes": ["Aligned by the mean electrostatic potential, HSE06's valence-band top lies 0.30 eV below r²SCAN+rVV10's, and its conduction-band bottom 0.20 eV above r²SCAN+rVV10's, whose gap is 1.35 eV with the supercell's settings. These values leave out spin–orbit coupling, which hardly changes the ground state's gap. Unless it is said below, a deep level stays put while those edges move, so its depth changes by that edge's shift.", "At the level (0/−1) the hole is localised on a pair of S that were 3.44 Å apart. Its energy is taken from the orbital that it empties, in the distorted cell with that orbital filled, since r²SCAN would spread it out, and moves with the valence-band top from r²SCAN to HSE06. It isn't known whether the defect can turn positive, since no starting structure put a second hole into the first one's distortion.", "At a charge of −1, it has 6 S at 2.46 Å, where Hf had 6 S at 2.54 Å. At a charge of 0 the defect has the localised hole. It is shared by two S, which close from 3.44 to 3.09 Å and hold 35% and 30% of its orbital.", "At a charge of +1 it or the atoms near it can rearrange, but the best such structure that was found misses being stable by 0.01 eV where it comes nearest: it has 6 S at 2.29 to 2.51 Å, where Hf had 6 S at 2.54 Å, and lies 0.5 Å off the site.", "At a charge of 0 the defect can capture an electron from the conduction-band bottom, which frees 1.67 eV. The atoms then move, by 3.9 amu^½ Å in mass-weighted distance, and give 0.64 eV to phonons, so the emission peaks at 1.03 eV. Of that relaxation, 0.19 eV is the correction for the cell's size, mostly for the ions' polarisation beyond it. The motion and its forces are only those within the cell. By the forces that set off that motion, the phonons' mean energy is 28 meV, and so the Huang–Rhys factor is 23. That makes the band 0.31 eV wide at half its height in the cold, and 0.45 eV at 300 K. The two states' parabolas cross 0.41 eV up, which is the classical barrier to capture without light. Any error in HSE06's gap passes into these energies. Stiff modes rule the phonons' mean energy, so the Huang–Rhys factor is a lower bound. In our tests in GaN, this method's emission peaks were 0.15 to 0.9 eV too low.", "With the Fermi level less than 0.14 eV below the conduction-band bottom its energy is below zero, so it would form until it had pushed the Fermi level back.", "The remaining notes are on the crystal's structure and ground state.", "The crystal's relaxation began in space group P-3m1 with 9 atoms in the primitive cell, and ended within 0.03 Å of a smaller cell in that group.", "Only estimates put some other structures of this formula higher, so one may still be lower. They rest on stored DFT results in our DFT code's r²SCAN, shifted by a fit to the scale of our DFT code's r²SCAN+rVV10. Only the shift depends on structures that a learned potential relaxed."]}, "run_times": {"this_property": ["Our DFT code, r²SCAN single point, 2 runs (3 atoms): 4 s (196 k-points) and 5 s (700 k-points) on 4 vCPUs (AMD EPYC).", "Our DFT code, r²SCAN single point with band energies, 3 runs (3 atoms): from 6 s (196 k-points, bands at 119 k-points) to 6 s (320 k-points, bands at 4 k-points) on 4 vCPUs (AMD EPYC), summing to 18 s.", "Our DFT code, HSE06 single point with band energies (3 atoms, 288 k-points, bands at 4 k-points): 49 s on 16 vCPUs (Intel Xeon).", "Our DFT code, r²SCAN DFPT Γ-point phonons, permittivity and Born charges with their ground state (3 atoms, 288 k-points, further k-points of its own for the field's response): 27 s on 4 vCPUs (AMD EPYC).", "pydefect, finite-size charge corrections, 10 runs: 2 to 5 s each on 4 vCPUs, summing to 30 s.", "Its runs, timed or not, include those on the perfect crystal, and any on an element, but not those behind its hull of competing phases."]}}